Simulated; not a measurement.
{"formula": "Ca12AgZn6", "space_group": "Im-3", "property": "magnetic ground state among collinear orders", "method": {"name": "r²SCAN", "program": "dft", "known_error": "On metals with no moment on V to Ni or in an f shell in our tests, it told rightly whether a magnet has a net moment or is an antiferromagnet in 4 of 7, gave moments to 7 of 18 that have no magnetic order, and made weak magnets' moments several times too large. Its competing phases and elements may have used any of our builds. Put on one zero, their energies agreed within 0.13 meV per atom in nine of ten, but about one magnetic run in fifty ended in another state."}, "notes": ["The moments are spins alone, and a site's is that within a sphere whose radius is about 0.4 of its atom's shortest bond.", "The polarisation is averaged over about 0.1 eV."], "caution": "Some of these results are doubtful; see the notes after them.", "structure": {"cell": {"a": 10.481}, "sites": [["Ca", "24g", 0, 0.1843, 0.2937], ["Ag", "2a", 0, 0, 0], ["Zn", "12e", 0.1195, 0, 0.5]], "relaxed_in": "r²SCAN", "starting_structure": "a calculated one from the Alexandria database"}, "values": {"magnetic_order": "ferrimagnetic", "kind_of_order_is_decided_in_this_method": true, "net_moment_μB_per_formula_unit": 0.01, "magnetisation_T": 0.0, "site_moments_μB": {"Ag": -0.09}, "spin_polarisation_at_fermi_level_percent": 12, "list_of_orders": [{"order": "parallel spins", "energy_meV_per_magnetic_atom": 0}, {"order": "no moments", "energy_meV_per_magnetic_atom": 11.9}]}, "ground_state": {"method": "r²SCAN", "program": "dft", "energy_above_hull_meV_per_atom": 51}, "notes_on_the_results": {"notes": ["By their coarse meshes of k-points, the list's energies can be several meV off.", "The sites' moments are largely cancelled by an opposed spin that is spread over the other atoms and between them. DFT often gives a metal weak moments that the real one lacks, so this one's may not be real.", "This is the lowest state found from two collinear starts. The list's distances and energies, per Ag, are from rougher runs with fewer k-points, on the structure relaxed from parallel spins. With the two compared states relaxed and with the full k-points, the best other state whose large spins aren't parallel lies 26 meV per Ag higher."]}}